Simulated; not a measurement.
{"formula": "Hf4NiPt", "space_group": "I422", "property": "Bader charges", "method": {"name": "r²SCAN, with Bader's analysis of the density", "program": "our DFT code", "known_error": "In our tests on over 100 crystals, our DFT code's and VASP's mean charges of an element differed by 0.01 e in the median, and by about 0.3 e at most, in perchlorates, where our DFT code's match a calculation with all the electrons."}, "notes": ["A Bader charge is not an oxidation state: in a salt it's usually smaller, and in an alloy it also counts how the atoms share the space.", "Our own script averages the atoms' charges, and gives any maximum of the density on a bond between two like atoms of a non-metal or metalloid to those atoms.", "Electrons between the atoms, as in an electride, count as an atom's unless the density has a maximum there.", "The values leave out spin–orbit coupling."], "structure": {"cell": {"a": 6.521, "c": 5.29}, "sites": [["Hf", "8j", 0.1615, 0.6615, 0.25], ["Ni", "2a", 0, 0, 0], ["Pt", "2b", 0, 0, 0.5]], "relaxed_in": "r²SCAN", "starting_structure": "a calculated one from the Alexandria database"}, "values": {"mean_charges_e": {"Hf": 0.89, "Ni": -1.28, "Pt": -2.26}, "mean_basin_volumes_Å3": {"Hf": 17.8, "Ni": 17.2, "Pt": 24.0}}, "ground_state": {"method": "r²SCAN", "program": "our DFT code", "energy_above_hull_meV_per_atom": 25, "magnetic_order": "none"}, "run_times": {"this_property": ["Our DFT code, r²SCAN single point with Bader charges (6 atoms, 768 k-points): 40 s on 4 vCPUs (AMD EPYC)."]}}